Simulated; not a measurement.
{"formula": "ZrPd2Pt5", "space_group": "I4/mmm", "property": "surface energy and work function", "of": {"face": "(1 0 1)", "terminations": ["Pt, with Pt at 0.48 Å and Pt at 0.96 Å beneath it as cut", "Pd, with Pt at 0.50 Å and Zr at 0.98 Å beneath it as cut"]}, "method": {"name": "r²SCAN on a slab", "program": "dft", "known_error": "In our r²SCAN tests, work functions were 0.2 eV too low on average and up to 0.7 (37 faces of 16 crystals), and five elements' mean surface energies within 21% of measurement; compounds' are untested."}, "notes": ["The surface stress is rough: in our test on one face of a metal, it went from 0.8 to 1.9 N/m with the mesh and the thickness.", "The cut breaks 18.4 Pd–Pt (2.78 to 2.85 Å), 18.4 Pt–Pt (2.80 to 2.82 Å), 12.3 Zr–Pt (2.80 to 2.82 Å) and 6.1 Pd–Pd (2.82 Å) bonds per nm², for the two new faces together.", "The slab's two sides differ, so its energy and stress are their means, and any pair of numbers is in the order of the terminations.", "The slab is bare and stoichiometric. A learned potential (PET-OMat) chose its cut and starting positions, from which r²SCAN relaxed it, with its middle held. A reconstruction may have been missed, and no other thickness was tried.", "The values leave out spin–orbit coupling."], "values": {"mean_surface_energy_J_per_m2": 2.13, "work_function_eV": [5.24, 4.69], "mean_tensile_surface_stress_averaged_over_directions_N_per_m": 2.8, "outer_atoms_move_out_from_slab_middle_A": [{"Pt": -0.2}, {"Pd": -0.18}]}, "structure": {"cell": {"a": 3.989, "c": 15.823}, "sites": [["Zr", "2a", 0, 0, 0], ["Pd", "4e", 0, 0, 0.2535], ["Pt", "2b", 0, 0, 0.5], ["Pt", "8g", 0, 0.5, 0.1245]], "relaxed_in": "r²SCAN", "starting_structure": "a guess, made by putting other elements into another crystal's structure, and relaxing or resizing it with learned potentials", "slab": {"atoms": 24, "thickness_A": 11.6, "surface_cell": {"a": 3.99, "b": 8.4, "gamma": 103.7}}}, "ground_state": {"method": "r²SCAN", "program": "dft", "energy_above_hull_meV_per_atom": 0, "magnetic_order": "none"}, "notes_on_the_results": {"notes": ["Another cut of this face gives 2.11 J/m², as the mean of its two sides.", "Another cut of this face gives 2.15 J/m²."]}, "run_times": {"this_property": ["The learned potential PET-OMat, first guess at the structure, which DFT may not use (8 atoms): 12 s on 4 vCPUs (Intel Xeon).", "The learned potential PET-OMat, screening and relaxations of candidate slabs, 3 runs (at most 112 atoms): from 24 s (1 face) to 2.9 min (14 faces) on 16 vCPUs, summing to 3.8 min.", "r²SCAN relaxation in a fixed cell, 5 runs (cell with vacuum): from 23 s (16 atoms, 100 k-points, 4 steps) to 3.5 min (48 atoms, 25 k-points, 5 steps) on 16 vCPUs, summing to 8.2 min.", "r²SCAN single point, 6 runs: from 52 s (24 atoms, 98 k-points, cell with vacuum) to 3.2 min (48 atoms, 49 k-points, cell with vacuum) on 16 vCPUs, summing to 10 min.", "r²SCAN single point, 3 runs: from 86 s (8 atoms, 1,764 k-points) to 2.5 min (8 atoms, 1,666 k-points) on 4 vCPUs (Intel Xeon), summing to 5.8 min.", "Together these used 6.4 vCPU-hours.", "These runs were for 5 cuts of its faces together."]}}